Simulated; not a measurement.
{"formula": "WP2", "space_group": "C2/m", "property": "orbital make-up of the electronic states", "method": {"name": "r²SCAN, with Löwdin's projections of the states", "program": "our DFT code", "known_error": "In our tests on 61 crystals, our DFT code and VASP agreed within 0.05 eV on a centre and 1 point on a share nine times in ten, but another choice of orbitals often changes a share by 10 to 60% of itself, and typically moves a centre by 0.1 eV, or by 0.3 for an early metal's d and 0.7 for a metal's p."}, "notes": ["Our DFT code projects the states on free atoms' orbitals, made orthogonal by Löwdin's method, and our own script averages over energy, so counts and shares are approximate.", "A shell's centre is the mean energy of the middle 80% of its filled states, over all its element's atoms, and its marks are the means around their 10% and 90% points. Its count includes its share of the bonds, so a formally empty shell has one too.", "Energies are from the Fermi level, and states are counted down to −17 eV. A shell may have gaps between its marks, so its centre is a mean and needn't be a level. Weight in a distant band can pull a mark far out, and the centre too.", "Densities of states are of both spins, and are converged to about 5%, except beside narrow peaks and in dips. Those at the Fermi level are averaged over about 0.1 eV, so beside a steep edge they take in its tail.", "The rest of the states lies in shells that aren't named, such as most elements' outer s, or in no orbital, as between the atoms. Most metals' empty p shells aren't projected on, so their neighbours' counts and shares take in part of that weight.", "These states are calculated without spin–orbit coupling, which would split W 5d.", "The remaining notes are on the crystal's structure and ground state.", "A real form can lie above another if it is made at high pressure or temperature. DFT can also misrank two forms, as r²SCAN puts rutile above anatase, and hcp Co above bcc."], "values": {"filled_shells": {"W 5d": {"electrons_per_atom": 5.2, "centre_eV": -3.81, "lower_mark_eV": -9.1, "upper_mark_eV": -0.8}, "P 3p": {"electrons_per_atom": 3.4, "centre_eV": -4.95, "lower_mark_eV": -9.6, "upper_mark_eV": -2.3}}, "states_at_the_fermi_level_per_eV_per_atom": 0.25, "mean_states_per_eV_per_atom_in_ranges_from_the_fermi_level": {"−1.5 to 0 eV": 0.24, "−0.3 to 0 eV": 0.33, "0 to 0.3 eV": 0.24, "0 to 1.5 eV": 0.33}, "shares_at_the_fermi_level_percent": {"W 5d": 60, "P 3p": 27, "the rest": 13}, "states_at_the_fermi_level_per_eV_per_atom_of_its_element": {"W 5d": 0.45, "P 3p": 0.1}}, "structure": {"cell": {"a": 8.483, "b": 3.19, "c": 7.476, "beta": 119.28}, "sites": [["W", "4i", 0.158, 0, 0.2067], ["P", "4i", 0.1385, 0, 0.5252], ["P", "4i", 0.4, 0, 0.0991]], "relaxed_in": "r²SCAN", "starting_structure": "a measured one from the Crystallography Open Database"}, "ground_state": {"method": "r²SCAN", "program": "our DFT code", "energy_above_hull_meV_per_atom": 36, "magnetic_order": "none"}, "notes_on_the_results": {"notes": ["Within 1.5 eV of the Fermi level the density of states, per eV and atom and averaged over about 0.1 eV, is highest (0.51) at the upper end of that range. Within 1.5 eV of the Fermi level it is lowest (0.077) at −1.15 eV.", "The remaining notes are on the crystal's structure and ground state.", "The crystal lies 36 meV per atom above another structure of this formula, one from our own calculations in space group P-6m2."]}, "run_times": {"this_property": ["Our DFT code, r²SCAN single point with density of states (6 atoms, 12×12×12 k-mesh, 22×22×22 k-mesh for the density of states): 38 s on 16 vCPUs (AMD EPYC)."]}}